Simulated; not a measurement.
{"formula": "Fe3Co3Si2", "space_group": "R3m", "property": "orbital make-up of the electronic states", "method": {"name": "r²SCAN, with Löwdin's projections of the states", "program": "our DFT code", "known_error": "In our tests on 61 crystals, our DFT code and VASP agreed within 0.05 eV on a centre and 1 point on a share nine times in ten, but another choice of orbitals often changes a share by 10 to 60% of itself, and typically moves a centre by 0.1 eV, or by 0.3 for an early metal's d and 0.7 for a metal's p."}, "notes": ["Our DFT code projects the states on free atoms' orbitals, made orthogonal by Löwdin's method, and our own script averages over energy, so counts and shares are approximate.", "A shell's centre is the mean energy of the middle 80% of its filled states, over all its element's atoms, and its marks are the means around their 10% and 90% points. Its count includes its share of the bonds, so a formally empty shell has one too.", "Energies are from the Fermi level, and states are counted down to −12 eV, or −17 for Si 3p. A shell may have gaps between its marks, so its centre is a mean and needn't be a level. Weight in a distant band can pull a mark far out, and the centre too.", "Densities of states are of both spins, and are converged to about 5%, except beside narrow peaks and in dips. Those at the Fermi level are averaged over about 0.1 eV, so beside a steep edge they take in its tail.", "The rest of the states lies in shells that aren't named, such as most elements' outer s, or in no orbital, as between the atoms. Most metals' empty p shells aren't projected on, so their neighbours' counts and shares take in part of that weight.", "The remaining notes are on the crystal's structure and ground state.", "r²SCAN can give a metal moments that are too large, or that the real one lacks, and can choose the wrong order."], "values": {"filled_shells": {"Fe 3d": {"electrons_per_atom": 6.8, "centre_eV": -3.04, "lower_mark_eV": -5.4, "upper_mark_eV": -1.0}, "Co 3d": {"electrons_per_atom": 7.9, "centre_eV": -2.57, "lower_mark_eV": -4.9, "upper_mark_eV": -1.0}, "Si 3p": {"electrons_per_atom": 3.2, "centre_eV": -4.96, "lower_mark_eV": -7.2, "upper_mark_eV": -1.8}}, "states_at_the_fermi_level_per_eV_per_atom": 0.18, "mean_states_per_eV_per_atom_in_ranges_from_the_fermi_level": {"−1.5 to 0 eV": 0.84, "−0.3 to 0 eV": 0.21, "0 to 0.3 eV": 0.18, "0 to 1.5 eV": 0.7}, "shares_at_the_fermi_level_percent": {"Fe 3d": 29, "Co 3d": 28, "Si 3p": 24, "the rest": 18}, "states_at_the_fermi_level_per_eV_per_atom_of_its_element": {"Fe 3d": 0.14, "Co 3d": 0.13, "Si 3p": 0.17}}, "structure": {"cell": {"a": 3.943, "c": 19.337}, "sites": [["Fe", "3a", 0, 0, 0], ["Fe", "3a", 0, 0, 0.1241], ["Fe", "3a", 0, 0, 0.4988], ["Co", "3a", 0, 0, 0.373], ["Co", "3a", 0, 0, 0.6244], ["Co", "3a", 0, 0, 0.8755], ["Si", "3a", 0, 0, 0.2483], ["Si", "3a", 0, 0, 0.7504]], "relaxed_in": "r²SCAN", "starting_structure": "a calculated one from the Materials Project"}, "ground_state": {"method": "r²SCAN", "program": "our DFT code", "energy_above_hull_meV_per_atom": 0, "magnetic_order": "ferromagnetic"}, "notes_on_the_results": {"notes": ["Within 1.5 eV of the Fermi level the density of states, per eV and atom and averaged over about 0.1 eV, is highest (1.71) at −1.45 eV. Within 1.5 eV of the Fermi level it is lowest (0.18) at +0.25 eV."]}, "run_times": {"this_property": ["Our DFT code, r²SCAN single point with density of states (8 atoms, 11×11×11 k-mesh, 20×20×20 k-mesh for the density of states, spin-polarised): 78 s on 16 vCPUs (AMD EPYC)."]}}